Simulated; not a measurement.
{"formula": "SiSeS", "space_group": "P2_1/c", "property": "point defect", "of": {"defect": "interstitial H"}, "method": {"name": "DD-RSH-CAM supercell at one k-point, with the atoms held where r²SCAN+rVV10 left them after a search in PBEsol, and corrected for its size", "program": "VASP 6.6.1, with our DFT code for the band gap and the permittivities, and pydefect 0.10.1 for the correction", "known_error": "Hydrogen's levels were 0.13 eV from measured ones on average in eight semiconductors, though in wide gaps it came out deep where a shallow state is also seen."}, "notes": ["Charges from +1 to −1 were calculated, in a supercell of 48 atoms whose images lie 10.8 Å apart. There, at one mean-value k-point, away from Γ, VASP relaxed eleven defect structures with PBEsol, and then, with r²SCAN+rVV10, the best at each charge that the defect held. A relaxation stops, often at its first step in the second functional, once it is predicted to gain under 4 meV more in the first or 8 meV in the second, and that gain is counted. One that runs out of steps may have up to 50 meV left. The size correction (after Kumagai and Oba) uses a static permittivity of 4.3 to 7.4 by axis.", "Only its likeliest places were calculated, so a lower one may have been missed. Only the nearest neighbours are listed, so longer bonds may be left out.", "The remaining notes are on the crystal's structure and ground state.", "The gap in r²SCAN+rVV10 is typically 20 to 30% too narrow, by our tests."], "values": {"host_band_gap_eV": 4.41, "stable_charges": [1, -1], "transition_levels": [{"charges": "+1/-1", "above_valence_band_eV": 2.44, "below_conduction_band_eV": 1.97}]}, "structure": {"cell": {"a": 6.657, "b": 7.685, "c": 6.173, "beta": 108.12}, "sites": [["Si", "4e", 0.1267, 0.1316, 0.1242], ["Se", "4e", 0.2684, 0.129, 0.5122], ["S", "4e", 0.2099, 0.6148, 0.5143]], "relaxed_in": "r²SCAN+rVV10", "starting_structure": "a calculated one, made by putting other elements into a structure from the Materials Project or the Crystallography Open Database and relaxing it with the learned potential PET-OMat"}, "ground_state": {"method": "r²SCAN+rVV10", "program": "our DFT code", "energy_above_hull_meV_per_atom": 5, "magnetic_order": "none"}, "notes_on_the_results": {"notes": ["VASP then ran DD-RSH-CAM on three of the defect's structures and on the perfect cell, with the atoms held. Those are the states that were stable in r²SCAN or might become so, and the hybrid hasn't tested any other charge. The valence-band top is the perfect cell's highest level, moved by r²SCAN's step from its k-point to the true top, and the gap of 4.4 eV is DD-RSH-CAM's by our DFT code. DD-RSH-CAM's share of exact exchange falls from 100% at short range to 21% at long range, which is the inverse of the crystal's electronic permittivity, and is half way between at 0.4 Å.", "As the Fermi level rises through the gap, the defect's charge goes from +1 to −1. (+1/−1) lies 2.44 eV above the valence-band top and 1.97 eV below the conduction-band bottom. It takes more than one electron at once (negative U), and there the charge 0 lies 0.56 eV higher.", "Counting from the valence-band top, the study from r²SCAN+rVV10's energies, in HSE06's gap of 3.7 eV, has (+1/−1) at 1.95 eV. That puts (+1/−1) 1.75 eV below HSE06's conduction-band bottom.", "At a charge of +1, it has 1 S at 1.40 Å. At a charge of −1, it has 1 Si at 1.49 Å."]}, "run_times": {"this_property": ["Our DFT code, r²SCAN DFPT permittivity and Born charges with their ground state (12 atoms, 36 k-points, further k-points of its own for the field's response): 16 s on 16 vCPUs (AMD EPYC).", "Our DFT code, RPA@r²SCAN dielectric matrix at one q-point with its ground state (12 atoms, 2 k-points, 1,252 empty bands, 150 eV screening cutoff): 29 s on 16 vCPUs (AMD EPYC).", "Our DFT code, DD-RSH-CAM single point (12 atoms, 20 k-points): 52 s on 16 vCPUs (Intel Xeon).", "Our DFT code, DD-RSH-CAM's screened stand-in single point with band energies (12 atoms, 20 k-points, bands at 3 k-points): 65 s on 16 vCPUs (AMD EPYC).", "Our DFT code, r²SCAN single point, 2 runs (12 atoms): 4 s (36 k-points) and 11 s (144 k-points) on 4 vCPUs (AMD EPYC).", "Our DFT code, r²SCAN single point with band energies (12 atoms, 36 k-points, bands at 99 k-points): 10 s on 16 vCPUs (Intel Xeon).", "Our DFT code, r²SCAN single point with band energies, 3 runs (12 atoms): from 9 s (36 k-points, bands at 15 k-points) to 19 s (72 k-points, bands at 4 k-points) on 4 vCPUs, summing to 43 s.", "Our DFT code, HSE06 single point with band energies (12 atoms, 20 k-points, bands at 3 k-points): 81 s on 16 vCPUs (AMD EPYC).", "Our DFT code, r²SCAN DFPT Γ-point phonons, permittivity and Born charges with their ground state (12 atoms, 36 k-points, further k-points of its own for the field's response): 29 s on 16 vCPUs (AMD EPYC).", "pydefect, finite-size charge corrections, 13 runs: 2 to 4 s each on 4 vCPUs, summing to 31 s.", "Its runs, timed or not, include those on the perfect crystal, and the semilocal search for the defect's structures."]}}